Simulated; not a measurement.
{"step": "RuO(CH3)F3* → RuOF3* + CH3*", "face": "Ru(0001)", "about": "Part of a network of reactions for the thermal atomic layer deposition of Ru on itself. The slab was cut from the crystal at rev-vdW-DF2's lattice (a = 2.711, c = 4.276 Å), and is 6.4 Å thick, with its lowest 50% of atoms held. In rev-vdW-DF2's tests of this slab with Cl, CO and an adatom, a finer k-mesh than the energies' moved an energy of adsorption by up to 0.01 eV (0.5%), a wider cell (where the site was the same) by 0.01 eV (0.6%), and more held layers by 0.07 eV (3.3%), where the percentages are of those energies' mean size.", "method": "Plane-wave PAW DFT in our DFT code. rev-vdW-DF2 made the structures and vibrations, from starts that learned potentials proposed, and r²SCAN+rVV10, optB88-vdW and RPBE are single points on those structures. optB88-vdW is close kin to rev-vdW-DF2, so their agreement shows little, and RPBE has no dispersion, so it binds large fragments too weakly. A star marks what is adsorbed. Each fragment is alone in its cell on a clean face, where a film that grows is crowded and rough. Energies are electronic, with no zero-point energy unless they say so. The slab is Ru64, with its lowest 32 atoms held, in a cell of 1.02 nm² by 22.5 Å, with a dipole correction. Its k-mesh is 2×2 shifted for structures and 3×3 shifted for energies, which are extrapolated from a Gaussian smearing of 0.2 eV. Each energy had a search for lower electronic states. rev-vdW-DF2's also tested for a magnet, and the other methods have spin only where it found one. Wavenumbers are with the slab held still, so by the reduced mass the stretch of a bond to one of its atoms is too low, by up to about half where that atom is much the lighter. Reactants and products are each at their lowest found, and apart, from runs that aren't among those timed here. Atoms count as bonded within 1.22 times the sum of their covalent radii plus 0.1 Å, and hollows of different stacking aren't told apart.", "search": "The learned potential PET-MAD began 18 scans and 40 guesses with the bonds half made, and refined the lowest, which it also tried at 24 other places. Another learned potential climbed from 32 copies of the lowest tops. DFT tried 2 of the lowest paths, and a lower one may exist. Moves between sites and conformers are taken to be faster than the step. One calculator jumped between all these structures, which is the likely cause of any warning on its trajectory's energy.", "known_errors": ["Against 15 barriers of small molecules on Ru, Rh, Ir and NiAl, derived from measurements (three are those of functionals that match molecular beams, one of them RPBE), the mean absolute error was 0.41 eV (46% of the mean size) in rev-vdW-DF2, 0.50 (55%) in r²SCAN+rVV10, 0.35 (39%) in optB88-vdW and 0.16 (18%) in RPBE. On average rev-vdW-DF2 put the 7 from the gas 0.56 eV (77%) too low, the 5 splittings on the surface 0.29 eV (31%) too low and the 3 recombinations 0.28 eV (22%) too high. In rev-vdW-DF2, 29 differences between them of over 0.2 eV (0.87 on average) were 58% off, and 86% had the right sign. So rev-vdW-DF2 missed our pass mark (0.2 eV and 25%, with differences under 50% off and 85% right in sign). RPBE met it. Trends between faces are barely tested. No measured case had a halogen, a precursor or a large ligand, or was on Mo or a silicide.", "In all 26 whole reactions that were checked against tabulated enthalpies (of metal halides, carbonyls and RuO₄), all four methods put the way from the gaseous precursor to the film too far uphill, by a mean 1.6 to 1.9 eV a molecule (47% to 57% of the mean size). Their spread doesn't show this error, and how it's shared among the steps is unknown.", "A random 162 steps were searched again on PET-MAD alone, about three times as hard and from another seed. In rev-vdW-DF2 its top was over 0.1 eV lower (about 14% of a typical barrier) in 24, and that much higher in 11. Only 10 of the lower ones were converged saddles that lead to the products, and those were at most 0.5 eV lower.", "As a test of the program alone, VASP made r²SCAN+rVV10 single points on the same structures for 1099 steps of smaller fragments without spin. Its barriers differed from our DFT code's by a mean 0.004 eV (0.6% of their mean size), and by at most 0.03."], "outcome": "The top is a saddle that was converged on DFT's forces, with a negative curvature along its mode. DFT relaxations from its two sides gave the structures before and after it. Those could stop at 0.05 eV/Å, so either may be a shelf and no true minimum.", "top_above_the_reactants_eV": {"rev-vdW-DF2": 0.53, "r²SCAN+rVV10": 0.6, "optB88-vdW": 0.51, "RPBE": 0.55, "range": "0.09 eV, 16% of their mean size (0.09 eV without RPBE)"}, "reaction_energy_eV": {"rev-vdW-DF2": -0.49, "r²SCAN+rVV10": -0.55, "optB88-vdW": -0.46, "RPBE": -0.58, "range": "0.12 eV, 23% of their mean size (0.09 eV without RPBE)", "signs": "agree"}, "rates": {"about": "By transition-state theory, at kT/h over the highest in free energy of the top and the two sides, with no tunnelling, diffusion or count of equivalent paths. Where two fragments meet, a constant is per site, and is to be multiplied by both coverages. The adsorbate's atoms vibrate harmonically on a rigid slab, with imaginary modes and those under 50 cm⁻¹ raised to that, which understates the entropy of what is loosely bound.", "°C": [200, 300, 400], "forward": {"rev-vdW-DF2_zero_point_change_to_the_top_eV": -0.04, "rev-vdW-DF2_prefactor_over_the_top_at_300_°C_per_s": "4.0e+13", "log10_rate_constant_per_s": {"rev-vdW-DF2": [8.3, 9.3, 10.0], "r²SCAN+rVV10": [7.6, 8.7, 9.5], "optB88-vdW": [8.6, 9.5, 10.2], "RPBE": [8.2, 9.2, 9.9], "range": [1.0, 0.8, 0.7], "range_without_RPBE": [1.0, 0.8, 0.7]}}, "backward": {"rev-vdW-DF2_zero_point_change_to_the_top_eV": -0.03, "rev-vdW-DF2_prefactor_over_the_top_at_300_°C_per_s": "2.0e+13", "log10_rate_constant_per_s": {"rev-vdW-DF2": [2.7, 4.6, 5.9], "r²SCAN+rVV10": [1.3, 3.4, 4.9], "optB88-vdW": [3.1, 5.0, 6.2], "RPBE": [1.5, 3.6, 5.1], "range": [1.8, 1.6, 1.3], "range_without_RPBE": [1.8, 1.6, 1.3]}}}, "in_rev-vdW-DF2": {"apart": {"RuO(CH3)F3*": "Ru to 3 Ru; C to 1 Ru; H to 1 Ru; F to 1 Ru (×2); O to 3 Ru", "RuOF3*": "Ru to 2 Ru; F to 1 Ru (×2); O to 1 Ru", "CH3*": "C to 3 Ru"}, "along_the_path": {"before": {"eV_against_the_top_on_the_structures_mesh": -0.53, "parting_Ru1–C2_Å": 2.03, "bonded": "Ru to 3 Ru; C to 1 Ru; H to 1 Ru; F to 1 Ru (×2); O to 2 Ru"}, "top": {"eV_against_the_top_on_the_structures_mesh": 0.0, "parting_Ru1–C2_Å": 2.46, "bonded": "Ru to 3 Ru; C to 1 Ru; F to 1 Ru (×2); O to 2 Ru"}, "after": {"eV_against_the_top_on_the_structures_mesh": -0.73, "parting_Ru1–C2_Å": 3.23, "bonded": "Ru to 3 Ru; C to 3 Ru; H to 1 Ru (×2); F to 1 Ru (×2); O to 2 Ru"}}, "at_the_top": {"bonds_to_the_slab_Å": {"Ru1–Ru(s)": [2.44, 2.54, 2.6], "C2–Ru(s)": [2.18], "F6–Ru(s)": [2.11], "F8–Ru(s)": [2.08], "O9–Ru(s)": [2.03, 2.08]}, "own_bonds_Å": {"Ru1–C2": 2.46, "C2–H3": 1.11, "C2–H4": 1.1, "C2–H5": 1.14, "Ru1–F6": 2.07, "Ru1–F7": 1.9, "Ru1–F8": 2.34, "Ru1–O9": 2.05}, "bader_charge_e": -1.65, "bader_charges_e": {"Ru1": 1.18, "C2": -0.3, "H3": 0.08, "H4": 0.05, "H5": -0.01, "F6": -0.61, "F7": -0.56, "F8": -0.62, "O9": -0.85}, "work_function_eV": {"clean": 5.3, "with_it": 6.06}, "d_band_centre_of_the_bonded_atoms_when_clean_eV": -1.46, "largest_move_of_a_slab_atom_Å": 0.12, "wavenumbers_cm-1": "229i 55 84 95 103 128 153 156 173 192 206 283 288 360 378 380 427 482 557 587 669 1194 1278 1352 2489 2887 2997", "structure_Å": "Ru1 0.00 0.00 1.94; C2 -0.47 2.41 2.15; H3 -1.01 1.85 2.94; H4 0.47 2.81 2.58; H5 -1.18 3.29 2.02; F6 -2.01 -0.44 2.13; F7 0.25 -0.03 3.82; F8 0.03 -2.34 2.01; O9 1.99 0.28 1.54; Ru(s) -1.66 -0.71 0.07; Ru(s) 1.21 -0.72 -0.05; Ru(s) -0.22 1.73 0.09; Ru(s) -0.19 -3.01 0.05; Ru(s) 2.47 1.67 0.07"}}, "notes": ["Past the top further bonds part, to give RuOF2* + CH3* + F*, so the path doesn't end at the equation's products, and any backward rate follows only from detailed balance."], "run_times": ["a search for a fragment's poses with the learned potential PET-MAD (73 atoms): 730 s on 16 vCPUs (Intel Xeon).", "a search for a step's saddles with the learned potential PET-MAD (73 atoms): 1,959 s on 16 vCPUs (AMD EPYC).", "rev-vdW-DF2 search for a saddle and its ends in our DFT code, with the learned potential PET-MAD choosing the steps, 2 runs (73 atoms): 501 to 535 s each on 16 vCPUs (AMD EPYC).", "rev-vdW-DF2 relaxation of a slab in our DFT code (64 atoms): 29 s on 16 vCPUs (AMD EPYC).", "rev-vdW-DF2 single point on a slab in our DFT code, with a search for lower electronic states, 3 runs (64 to 73 atoms): 16 to 529 s each on 16 vCPUs (AMD EPYC, Intel Xeon).", "r²SCAN+rVV10 single point on a slab in our DFT code, with a search for lower electronic states, 2 runs (64 to 73 atoms): 130 to 493 s each on 16 vCPUs (AMD EPYC, Intel Xeon).", "optB88-vdW single point on a slab in our DFT code, with a search for lower electronic states, 2 runs (64 to 73 atoms): 32 to 116 s each on 16 vCPUs (AMD EPYC, Intel Xeon).", "RPBE single point on a slab in our DFT code, with a search for lower electronic states, 2 runs (64 to 73 atoms): 24 to 61 s each on 16 vCPUs (AMD EPYC).", "searches for saddles and their ends with a learned potential, and not DFT (73 atoms): 23 s on one shared H100.", "rev-vdW-DF2 force constants of an adsorbate by finite differences in our DFT code, 2 runs (73 atoms): 474 to 504 s each on 16 vCPUs (AMD EPYC, Intel Xeon)."]}